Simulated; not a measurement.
{"formula": "Mn2Ni4GaAl", "space_group": "P4/mmm", "property": "Bader charges", "method": {"name": "r²SCAN, with Bader's analysis of the density", "program": "our DFT code", "known_error": "In our tests on over 100 crystals, our DFT code's and VASP's mean charges of an element differed by 0.01 e in the median, and by about 0.3 e at most, in perchlorates, where our DFT code's match a calculation with all the electrons."}, "notes": ["Sites are numbered by element in the order of the structure's list, and are given only where an element's atoms differ by 0.05 e or more.", "A Bader charge is not an oxidation state: in a salt it's usually smaller, and in an alloy it also counts how the atoms share the space.", "Our own script averages the atoms' charges, and gives any maximum of the density on a bond between two like atoms of a non-metal or metalloid to those atoms.", "Electrons between the atoms, as in an electride, count as an atom's unless the density has a maximum there.", "The remaining notes are on the crystal's structure and ground state.", "r²SCAN can give a metal moments that are too large, or that the real one lacks, and can choose the wrong order."], "values": {"mean_charges_e": {"Mn": 0.59, "Ni": -0.79, "Ga": 0.19, "Al": 1.77}, "charges_of_unlike_sites_e": {"Mn1": 0.54, "Mn2": 0.64}, "mean_basin_volumes_Å3": {"Mn": 10.8, "Ni": 13.9, "Ga": 12.4, "Al": 6.3}}, "structure": {"cell": {"a": 3.927, "c": 6.223}, "sites": [["Mn", "1a", 0, 0, 0], ["Mn", "1d", 0.5, 0.5, 0.5], ["Ni", "4i", 0, 0.5, 0.2485], ["Ga", "1b", 0, 0, 0.5], ["Al", "1c", 0.5, 0.5, 0]], "relaxed_in": "r²SCAN", "starting_structure": "a calculated one from the Open Quantum Materials Database"}, "ground_state": {"method": "r²SCAN", "program": "our DFT code", "energy_above_hull_meV_per_atom": 0, "magnetic_order": "ferromagnetic"}, "run_times": {"this_property": ["Our DFT code, r²SCAN single point with Bader charges (8 atoms, 968 k-points, spin-polarised): 72 s on 4 vCPUs (AMD EPYC)."]}}